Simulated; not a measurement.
{"formula": "SrCrN3", "space_group": "P2_1/m", "property": "orbital make-up of the electronic states", "method": {"name": "r²SCAN, with Löwdin's projections of the states", "program": "our DFT code", "known_error": "In our tests on 61 crystals, our DFT code and VASP agreed within 0.05 eV on a centre and 1 point on a share nine times in ten, but another choice of orbitals often changes a share by 10 to 60% of itself, and typically moves a centre by 0.1 eV, or by 0.3 for an early metal's d and 0.7 for a metal's p."}, "notes": ["Our DFT code projects the states on free atoms' orbitals, made orthogonal by Löwdin's method, and our own script averages over energy, so counts and shares are approximate.", "A shell's centre is the mean energy of the middle 80% of its filled states, over all its element's atoms, and its marks are the means around their 10% and 90% points. Its count includes its share of the bonds, so a formally empty shell has one too.", "What a shell has below the lowest energy that is counted, as in the 2s bands of N, O and F, is left out, so its count can be short.", "Energies are from the Fermi level, and states are counted down to −12 eV. A shell may have gaps between its marks, so its centre is a mean and needn't be a level. Weight in a distant band can pull a mark far out, and the centre too.", "Densities of states are of both spins, and are converged to about 5%, except beside narrow peaks and in dips. Those at the Fermi level are averaged over about 0.1 eV, so beside a steep edge they take in its tail.", "The rest of the states lies in shells that aren't named, such as most elements' outer s, or in no orbital, as between the atoms. Most metals' empty p shells aren't projected on, so their neighbours' counts and shares take in part of that weight.", "The empty d shell of Sr is projected on for the shares, and not for the counts.", "The d shell of Sr is wide enough to take in part of the neighbours' states, so its weight at the Fermi level can be too high.", "The remaining notes are on the crystal's structure and ground state.", "r²SCAN can give a metal moments that are too large, or that the real one lacks, and can choose the wrong order."], "caution": "The crystal's structure or ground state is in some doubt; see the notes after the results.", "values": {"filled_shells": {"Cr 3d": {"electrons_per_atom": 4.5, "centre_eV": -3.59, "lower_mark_eV": -7.0, "upper_mark_eV": -0.8}, "N 2p": {"electrons_per_atom": 3.7, "centre_eV": -5.29, "lower_mark_eV": -7.8, "upper_mark_eV": -1.5}}, "states_at_the_fermi_level_per_eV_per_atom": 0.13, "mean_states_per_eV_per_atom_in_ranges_from_the_fermi_level": {"−1.5 to 0 eV": 0.3, "−0.3 to 0 eV": 0.17, "0 to 0.3 eV": 0.097, "0 to 1.5 eV": 0.39}, "shares_at_the_fermi_level_percent": {"Cr 3d": 46, "N 2p": 43, "Sr 4d": 4, "the rest": 7}, "states_at_the_fermi_level_per_eV_per_atom_of_its_element": {"Sr 4d": 0.028, "Cr 3d": 0.29, "N 2p": 0.09}}, "structure": {"cell": {"a": 4.095, "b": 5.594, "c": 6.178, "beta": 104.11}, "sites": [["Sr", "2e", 0.383, 0.25, 0.7352], ["Cr", "2e", 0.0919, 0.25, 0.182], ["N", "2a", 0, 0, 0], ["N", "2e", 0.5102, 0.25, 0.3395], ["N", "2e", 0.8339, 0.25, 0.3939]], "relaxed_in": "r²SCAN", "starting_structure": "a calculated one from the Alexandria database"}, "ground_state": {"method": "r²SCAN", "program": "our DFT code", "energy_above_hull_meV_per_atom": 116, "magnetic_order": "ferromagnetic"}, "notes_on_the_results": {"notes": ["Within 1.5 eV of the Fermi level the density of states, per eV and atom and averaged over about 0.1 eV, is highest (0.80) at +0.90 eV. It stays above half of that from +0.63 to +1.28 eV. Within 1.5 eV of the Fermi level it is lowest (0.089) at +0.15 eV.", "The remaining notes are on the crystal's structure and ground state.", "The ground state's bands, in r²SCAN, touch or overlap only slightly, and that functional can close a real gap."]}, "run_times": {"this_property": ["Our DFT code, r²SCAN single point with density of states, 2 runs (10 atoms, 378 k-points, 2,244-point k-mesh for the density of states, spin-polarised): 73 to 78 s each on 16 vCPUs (AMD EPYC).", "Of these, the runs added for the analysis of the shells (methods run: r²SCAN) used 21 vCPU-minutes.", "Of these, the runs added for the analysis of the Fermi level (methods run: r²SCAN) used 19 vCPU-minutes.", "A calculation may also rest on runs that weren't added for it."]}}